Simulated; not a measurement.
{"pair": "He–Co", "atomic_numbers": [2, 27], "series": ["Short-range repulsion between He and another atom", "Short-range repulsion between Co and another atom"], "about": "The energy of two neutral atoms as they're pushed together, over that of the separate atoms in the same method. It sets how an ion scatters and slows in plasma etching, sputtering and implantation. Each value is that of the lowest electronic state found with the nuclei at rest. A real collision can be too fast to stay in that state, and can eject electrons, and in a solid the neighbours change the last few eV.", "method": "All-electron calculations in PySCF, spin-unrestricted, with scalar relativity (spin-free X2C), Gaussian nuclei, density fitting and no spin–orbit coupling. The basis is Dyall's uncontracted all-electron triple-zeta one, to which we added even-tempered diffuse functions, and d and f functions in its gaps. It has no counterpoise correction. Of the functionals, r²SCAN is the main one, and only ωB97M-V has a term for dispersion.", "search": "At each distance r²SCAN searched the spins and the numbers of filled σ, π, δ and φ orbitals, in the like double-zeta basis, with real orbitals and the symmetry C2v. It moved one electron at a time, tried the neighbouring distances' configurations and orbitals, and tried opposite spins on the two atoms. The other methods ranked up to twelve of its configurations within 2 eV of its lowest, in that basis. Its own lowest few and each of theirs were then run in the triple-zeta basis, where each method gives its lowest. They all start from r²SCAN's orbitals, so they can miss a state that it puts higher or lacks, as where Hartree–Fock would part the two spins further, or slide into another of the same symmetry. No solution's stability was tested, so one may be a saddle point, and too high. For each free atom, up to eight within 2 eV were run in every method. A d-block atom was also run from every high-spin filling of its s and d orbitals, and of their hybrids. Under about 100 eV, Hartree–Fock then made a like search of its own for the pair, and gives the lower of its two results. MP2 and CCSD(T) weren't run on that search's states.", "correlated_methods": "CCSD(T) is unrestricted MP2 in the triple-zeta basis, plus the difference between CCSD(T) and MP2 in the double-zeta one, without its highest empty orbitals. For the pair it's the lowest over the configurations that are lowest in r²SCAN, ωB97M-V or MP2. A run with an amplitude over 0.6 has broken down, and isn't counted, for the pair or for an atom. CCSD(T) also needs the same Hartree–Fock determinant in both bases. So under 100 eV it isn't given where a jump in the difference between their MP2 correlation energies suggests otherwise, as at about 0.2% of points. MP2 and CCSD(T) correlate all 29 electrons.", "formulas": "ZBL, Kr–C and Molière aren't calculations of this pair. They're the general screened Coulomb formulas that simulators of sputtering and implantation use, with the last two on Firsov's screening length, as in SDTrimSP's manual (Mutzke et al., report IPP 2019-02).", "numerical_checks": "A sample of 89 pairs was searched again, about twice as widely. Atoms with open d shells are the hardest to search, and there is one such atom in 39 of those pairs, and two in 14. Of the sample's 1845 distances, the second search was over 0.05 eV lower at 5 (at worst by 0.08 eV, for Mg–La at 2.2 Å, or 4% of its energy of 2.11 eV), and the first at 4 (at worst by 0.12 eV, for Br–Zr at 2 Å, or 7.1% of its energy of -1.67 eV). At 24 test geometries of 12 pairs, a much finer grid, exact integrals on the same density, and dropping fewer nearly dependent functions each moved r²SCAN's repulsion by at most 0.004 eV, and at most 0.7%.", "lab_check": "This sort of pair hasn't been checked against measurements, which we have only for pairs of noble gases. Pairs of noble gases missed our check against 26 curves of 14 pairs, which were fitted to the scattering of fast beams between 1954 and 1974, and mostly come from one review (Leonas, Sov. Phys. Usp. 15, 266 (1973)). At the middles of those curves, from 0.4 to 78 eV, r²SCAN's closest approach is off by a mean 5.4% (the mark was 5%, the signed mean is +3.7% and the worst 13%), CCSD(T)'s by 5.4% and the ZBL formula's by 9.7%. In its changes between pairs, of a mean 0.61 Å, r²SCAN is off by 21% (the mark was a third), with the right sign in 219 of the 222 over 0.1 Å.", "doubts": ["CCSD(T) puts the free Co atom's configuration that is lowest in r²SCAN 0.6 eV over another. So the two methods' curves end in unlike atoms, and r²SCAN's last few eV are less sure, as are the formulas' errors against them.", "Some of these results are doubtful; see the notes after them."], "free_atoms_in_r²SCAN": {"He": {"spin": 0, "highest_filled_level_eV": -16.54}, "Co": {"spin": 3, "highest_filled_level_eV": -4.22}}, "energies_eV": [{"distance_Å": 0.05, "r²SCAN": 10722.4, "LDA": 10720.4, "PBE0": 10722.3, "ωB97M-V": 10723.6, "Hartree–Fock": 10728.0, "MP2": 10721.0, "CCSD(T)": 10723.2, "ZBL": 10787.8, "Kr–C": 11009.9, "Molière": 10473.6}, {"distance_Å": 0.07, "r²SCAN": 6760.0, "LDA": 6757.9, "PBE0": 6759.8, "ωB97M-V": 6760.8, "Hartree–Fock": 6764.8, "MP2": 6758.2, "CCSD(T)": 6760.4, "ZBL": 6805.1, "Kr–C": 6954.0, "Molière": 6616.3}, {"distance_Å": 0.1, "r²SCAN": 3984.9, "LDA": 3982.4, "PBE0": 3984.6, "ωB97M-V": 3985.5, "Hartree–Fock": 3988.8, "MP2": 3983.0, "CCSD(T)": 3985.1, "ZBL": 4015.9, "Kr–C": 4103.7, "Molière": 3915.6}, {"distance_Å": 0.125, "r²SCAN": 2802.0, "LDA": 2799.1, "PBE0": 2801.7, "ωB97M-V": 2802.5, "Hartree–Fock": 2805.4, "MP2": 2800.3, "CCSD(T)": 2802.3, "ZBL": 2816.6, "Kr–C": 2878.7, "Molière": 2752.3}, {"distance_Å": 0.15, "r²SCAN": 2067.8, "LDA": 2064.9, "PBE0": 2067.3, "ωB97M-V": 2068.0, "Hartree–Fock": 2071.0, "MP2": 2066.4, "CCSD(T)": 2068.0, "ZBL": 2072.6, "Kr–C": 2121.1, "Molière": 2030.9}, {"distance_Å": 0.2, "r²SCAN": 1218.4, "LDA": 1216.0, "PBE0": 1218.0, "ωB97M-V": 1218.6, "Hartree–Fock": 1221.3, "MP2": 1217.8, "CCSD(T)": 1218.6, "ZBL": 1231.1, "Kr–C": 1268.8, "Molière": 1218.7}, {"distance_Å": 0.25, "r²SCAN": 759.1, "LDA": 757.2, "PBE0": 758.8, "ωB97M-V": 759.3, "Hartree–Fock": 761.6, "MP2": 758.8, "CCSD(T)": 759.2, "ZBL": 792.2, "Kr–C": 825.9, "Molière": 798.8}, {"distance_Å": 0.3, "r²SCAN": 491.4, "LDA": 489.8, "PBE0": 491.2, "ωB97M-V": 491.6, "Hartree–Fock": 493.6, "MP2": 491.0, "CCSD(T)": 491.4, "ZBL": 537.3, "Kr–C": 568.0, "Molière": 556.3}, {"distance_Å": 0.35, "r²SCAN": 329.3, "LDA": 327.8, "PBE0": 329.1, "ωB97M-V": 329.5, "Hartree–Fock": 331.5, "MP2": 328.9, "CCSD(T)": 329.3, "ZBL": 378.7, "Kr–C": 406.0, "Molière": 405.1}, {"distance_Å": 0.4, "r²SCAN": 227.9, "LDA": 226.4, "PBE0": 227.7, "ωB97M-V": 228.1, "Hartree–Fock": 230.2, "MP2": 227.5, "CCSD(T)": 227.9, "ZBL": 275.0, "Kr–C": 298.6, "Molière": 305.0}, {"distance_Å": 0.45, "r²SCAN": 162.5, "LDA": 160.9, "PBE0": 162.3, "ωB97M-V": 162.7, "Hartree–Fock": 165.1, "MP2": 162.1, "CCSD(T)": 162.6, "ZBL": 204.5, "Kr–C": 224.7, "Molière": 235.6}, {"distance_Å": 0.5, "r²SCAN": 119.0, "LDA": 117.2, "PBE0": 118.8, "ωB97M-V": 119.2, "Hartree–Fock": 121.8, "MP2": 118.5, "CCSD(T)": 119.1, "ZBL": 155.1, "Kr–C": 172.1, "Molière": 185.6}, {"distance_Å": 0.6, "r²SCAN": 67.42, "LDA": 65.56, "PBE0": 67.38, "ωB97M-V": 67.81, "Hartree–Fock": 71.07, "MP2": 67.08, "CCSD(T)": 67.85, "ZBL": 93.68, "Kr–C": 105.4, "Molière": 120.4}, {"distance_Å": 0.7, "r²SCAN": 39.67, "LDA": 37.82, "PBE0": 39.78, "ωB97M-V": 40.13, "Hartree–Fock": 43.88, "MP2": 39.36, "CCSD(T)": 40.28, "ZBL": 59.46, "Kr–C": 67.57, "Molière": 81.28}, {"distance_Å": 0.8, "r²SCAN": 23.5, "LDA": 21.73, "PBE0": 23.7, "ωB97M-V": 23.96, "Hartree–Fock": 27.88, "MP2": 23.34, "CCSD(T)": 24.15, "ZBL": 39.19, "Kr–C": 44.87, "Molière": 56.38}, {"distance_Å": 0.9, "r²SCAN": 13.88, "LDA": 12.21, "PBE0": 14.13, "ωB97M-V": 14.32, "Hartree–Fock": 18.08, "MP2": 14.18, "CCSD(T)": 14.56, "ZBL": 26.59, "Kr–C": 30.66, "Molière": 39.86}, {"distance_Å": 1.0, "r²SCAN": 8.208, "LDA": 6.642, "PBE0": 8.489, "ωB97M-V": 8.62, "Hartree–Fock": 12.01, "MP2": 8.591, "CCSD(T)": 8.87, "ZBL": 18.47, "Kr–C": 21.44, "Molière": 28.58}, {"distance_Å": 1.1, "r²SCAN": 4.919, "LDA": 3.483, "PBE0": 5.213, "ωB97M-V": 5.314, "Hartree–Fock": 8.269, "MP2": 5.202, "CCSD(T)": 5.518, "ZBL": 13.08, "Kr–C": 15.28, "Molière": 20.72}, {"distance_Å": 1.2, "r²SCAN": 3.025, "LDA": 1.77, "PBE0": 3.311, "ωB97M-V": 3.411, "Hartree–Fock": 5.988, "MP2": 3.231, "CCSD(T)": 3.59, "ZBL": 9.405, "Kr–C": 11.06, "Molière": 15.15}, {"distance_Å": 1.3, "r²SCAN": 1.948, "LDA": 0.902, "PBE0": 2.213, "ωB97M-V": 2.306, "Hartree–Fock": 4.327, "MP2": 2.097, "CCSD(T)": 2.502, "ZBL": 6.859, "Kr–C": 8.109, "Molière": 11.16}, {"distance_Å": 1.4, "r²SCAN": 1.315, "LDA": 0.505, "PBE0": 1.587, "ωB97M-V": 1.673, "Hartree–Fock": 3.219, "MP2": 1.352, "CCSD(T)": 1.895, "ZBL": 5.063, "Kr–C": 6.01, "Molière": 8.268}, {"distance_Å": 1.5, "r²SCAN": 0.867, "LDA": 0.507, "PBE0": 1.129, "ωB97M-V": 1.419, "Hartree–Fock": 2.474, "MP2": 0.927, "CCSD(T)": 1.492, "ZBL": 3.779, "Kr–C": 4.493, "Molière": 6.159}, {"distance_Å": 1.6, "r²SCAN": 0.605, "LDA": 0.304, "PBE0": 0.858, "ωB97M-V": 1.141, "Hartree–Fock": 1.951, "MP2": 0.683, "CCSD(T)": 1.227, "ZBL": 2.849, "Kr–C": 3.384, "Molière": 4.608}, {"distance_Å": 1.8, "r²SCAN": 0.354, "LDA": 0.141, "PBE0": 0.586, "ωB97M-V": 0.852, "Hartree–Fock": 1.274, "MP2": 0.443, "CCSD(T)": 0.917, "ZBL": 1.665, "Kr–C": 1.954, "Molière": 2.609}, {"distance_Å": 2.0, "r²SCAN": 0.238, "LDA": 0.083, "PBE0": 0.457, "ωB97M-V": 0.627, "Hartree–Fock": 0.853, "MP2": 0.312, "CCSD(T)": 0.682, "ZBL": 1.005, "Kr–C": 1.149, "Molière": 1.495}, {"distance_Å": 2.2, "r²SCAN": 0.157, "LDA": 0.039, "PBE0": 0.378, "ωB97M-V": 0.413, "Hartree–Fock": 0.571, "MP2": 0.212, "CCSD(T)": 0.448, "ZBL": 0.625, "Kr–C": 0.684, "Molière": 0.866}, {"distance_Å": 2.4, "r²SCAN": 0.103, "LDA": 0.013, "PBE0": 0.249, "ωB97M-V": 0.258, "Hartree–Fock": 0.378, "MP2": 0.138, "CCSD(T)": 0.283, "ZBL": 0.399, "Kr–C": 0.412, "Molière": 0.506}, {"distance_Å": 2.6, "r²SCAN": 0.066, "LDA": -0.004, "PBE0": 0.153, "ωB97M-V": 0.154, "Hartree–Fock": 0.246, "MP2": 0.085, "CCSD(T)": 0.173, "ZBL": 0.26, "Kr–C": 0.25, "Molière": 0.297}, {"distance_Å": 2.8, "r²SCAN": 0.041, "LDA": -0.013, "PBE0": 0.09, "ωB97M-V": 0.089, "Hartree–Fock": 0.159, "MP2": 0.049, "CCSD(T)": 0.102, "ZBL": 0.173, "Kr–C": 0.153, "Molière": 0.176}], "closest_approach": {"about": "The turning point of a head-on collision with that energy in the centre-of-mass frame, by interpolating each method's energies.", "values": [{"energy_eV": 1, "distance_Å": {"r²SCAN": 1.465, "LDA": 1.284, "PBE0": 1.541, "ωB97M-V": 1.685, "Hartree–Fock": 1.92, "MP2": 1.478, "CCSD(T)": 1.739, "ZBL": 2.002, "Kr–C": 2.053, "Molière": 2.147}, "formulas'_errors_in_%_of_r²SCAN's_distance": {"ZBL": 36.7, "Kr–C": 40.2, "Molière": 46.6}, "of_the_methods_but_Hartree–Fock": {"spread_in_%_of_r²SCAN's_distance": 31.1, "against_ZBL": "all stop the atoms closer together"}}, {"energy_eV": 3, "distance_Å": {"r²SCAN": 1.202, "LDA": 1.122, "PBE0": 1.223, "ωB97M-V": 1.231, "Hartree–Fock": 1.426, "MP2": 1.217, "CCSD(T)": 1.247, "ZBL": 1.581, "Kr–C": 1.643, "Molière": 1.75}, "formulas'_errors_in_%_of_r²SCAN's_distance": {"ZBL": 31.6, "Kr–C": 36.7, "Molière": 45.6}, "of_the_methods_but_Hartree–Fock": {"spread_in_%_of_r²SCAN's_distance": 10.4, "against_ZBL": "all stop the atoms closer together"}}, {"energy_eV": 10, "distance_Å": {"r²SCAN": 0.962, "LDA": 0.933, "PBE0": 0.967, "ωB97M-V": 0.97, "Hartree–Fock": 1.048, "MP2": 0.97, "CCSD(T)": 0.975, "ZBL": 1.181, "Kr–C": 1.232, "Molière": 1.336}, "formulas'_errors_in_%_of_r²SCAN's_distance": {"ZBL": 22.7, "Kr–C": 28.0, "Molière": 38.9}, "of_the_methods_but_Hartree–Fock": {"spread_in_%_of_r²SCAN's_distance": 4.4, "against_ZBL": "all stop the atoms closer together"}}, {"energy_eV": 30, "distance_Å": {"r²SCAN": 0.753, "LDA": 0.742, "PBE0": 0.754, "ωB97M-V": 0.756, "Hartree–Fock": 0.783, "MP2": 0.752, "CCSD(T)": 0.757, "ZBL": 0.868, "Kr–C": 0.906, "Molière": 0.985}, "formulas'_errors_in_%_of_r²SCAN's_distance": {"ZBL": 15.2, "Kr–C": 20.3, "Molière": 30.8}, "of_the_methods_but_Hartree–Fock": {"spread_in_%_of_r²SCAN's_distance": 2.0, "against_ZBL": "all stop the atoms closer together"}}, {"energy_eV": 100, "distance_Å": {"r²SCAN": 0.529, "LDA": 0.526, "PBE0": 0.529, "ωB97M-V": 0.53, "Hartree–Fock": 0.535, "MP2": 0.529, "CCSD(T)": 0.53, "ZBL": 0.586, "Kr–C": 0.611, "Molière": 0.646}, "formulas'_errors_in_%_of_r²SCAN's_distance": {"ZBL": 10.8, "Kr–C": 15.5, "Molière": 22.1}, "of_the_methods_but_Hartree–Fock": {"spread_in_%_of_r²SCAN's_distance": 0.7, "against_ZBL": "all stop the atoms closer together"}}, {"energy_eV": 300, "distance_Å": {"r²SCAN": 0.3623, "LDA": 0.3616, "PBE0": 0.3622, "ωB97M-V": 0.3624, "Hartree–Fock": 0.3633, "MP2": 0.3621, "CCSD(T)": 0.3623, "ZBL": 0.386, "Kr–C": 0.3992, "Molière": 0.4031}, "formulas'_errors_in_%_of_r²SCAN's_distance": {"ZBL": 6.5, "Kr–C": 10.2, "Molière": 11.3}, "of_the_methods_but_Hartree–Fock": {"spread_in_%_of_r²SCAN's_distance": 0.2, "against_ZBL": "all stop the atoms closer together"}}, {"energy_eV": 1000, "distance_Å": {"r²SCAN": 0.2203, "LDA": 0.2201, "PBE0": 0.2203, "ωB97M-V": 0.2203, "Hartree–Fock": 0.2206, "MP2": 0.2203, "CCSD(T)": 0.2203, "ZBL": 0.2227, "Kr–C": 0.2268, "Molière": 0.2224}, "formulas'_errors_in_%_of_r²SCAN's_distance": {"ZBL": 1.1, "Kr–C": 2.9, "Molière": 0.9}, "of_the_methods_but_Hartree–Fock": {"spread_in_%_of_r²SCAN's_distance": 0.1, "against_ZBL": "all stop the atoms closer together"}}, {"energy_eV": 3000, "distance_Å": {"r²SCAN": 0.1198, "LDA": 0.1198, "PBE0": 0.1198, "ωB97M-V": 0.1198, "Hartree–Fock": 0.1199, "MP2": 0.1198, "CCSD(T)": 0.1198, "ZBL": 0.1203, "Kr–C": 0.1219, "Molière": 0.1185}, "formulas'_errors_in_%_of_r²SCAN's_distance": {"ZBL": 0.4, "Kr–C": 1.7, "Molière": -1.1}, "of_the_methods_but_Hartree–Fock": {"spread_in_%_of_r²SCAN's_distance": 0.1, "against_ZBL": "all stop the atoms closer together"}}]}, "momentum_transfer_cross_section": {"about": "The classical scattering integral of 1 − cos θ over the impact area, at that energy in the centre-of-mass frame, by our own quadrature. A calculated curve counts only where it's positive, so the pair's attraction is left out. The nuclear stopping is the energy that the moving atom loses to one at rest, integrated over the impact area, and so is that area times half its loss in a head-on collision. It's for the elements' mean masses, and leaves out electronic stopping.", "values": [{"energy_eV": 100, "area_Å²": {"r²SCAN": 1.12, "LDA": 1.11, "PBE0": 1.12, "ωB97M-V": 1.13, "Hartree–Fock": 1.16, "MP2": 1.12, "CCSD(T)": 1.13, "ZBL": 1.41, "Kr–C": 1.54, "Molière": 1.78}, "formulas'_errors_in_%_of_r²SCAN's_area": {"ZBL": 25.6, "Kr–C": 36.8, "Molière": 58.0}, "nuclear_stopping": {"He on Co": {"energy_in_the_laboratory_eV": 107, "eV_Å²": {"r²SCAN": 14.3, "ZBL": 18.0}}, "Co on He": {"energy_in_the_laboratory_eV": 1572, "eV_Å²": {"r²SCAN": 210.0, "ZBL": 264.0}}}}, {"energy_eV": 300, "area_Å²": {"r²SCAN": 0.55, "LDA": 0.547, "PBE0": 0.549, "ωB97M-V": 0.549, "Hartree–Fock": 0.553, "MP2": 0.548, "CCSD(T)": 0.549, "ZBL": 0.648, "Kr–C": 0.7, "Molière": 0.749}, "formulas'_errors_in_%_of_r²SCAN's_area": {"ZBL": 17.8, "Kr–C": 27.3, "Molière": 36.2}, "nuclear_stopping": {"He on Co": {"energy_in_the_laboratory_eV": 320, "eV_Å²": {"r²SCAN": 21.0, "ZBL": 24.7}}, "Co on He": {"energy_in_the_laboratory_eV": 4717, "eV_Å²": {"r²SCAN": 309.0, "ZBL": 364.0}}}}, {"energy_eV": 1000, "area_Å²": {"r²SCAN": 0.221, "LDA": 0.221, "PBE0": 0.221, "ωB97M-V": 0.221, "Hartree–Fock": 0.222, "MP2": 0.221, "CCSD(T)": 0.221, "ZBL": 0.237, "Kr–C": 0.25, "Molière": 0.247}, "formulas'_errors_in_%_of_r²SCAN's_area": {"ZBL": 7.1, "Kr–C": 12.8, "Molière": 11.5}, "nuclear_stopping": {"He on Co": {"energy_in_the_laboratory_eV": 1068, "eV_Å²": {"r²SCAN": 28.2, "ZBL": 30.2}}, "Co on He": {"energy_in_the_laboratory_eV": 15724, "eV_Å²": {"r²SCAN": 415.0, "ZBL": 444.0}}}}, {"energy_eV": 3000, "area_Å²": {"r²SCAN": 0.0777, "LDA": 0.0776, "PBE0": 0.0777, "ωB97M-V": 0.0777, "Hartree–Fock": 0.0778, "MP2": 0.0776, "CCSD(T)": 0.0777, "ZBL": 0.0788, "Kr–C": 0.0814, "Molière": 0.0779}, "formulas'_errors_in_%_of_r²SCAN's_area": {"ZBL": 1.4, "Kr–C": 4.8, "Molière": 0.3}, "nuclear_stopping": {"He on Co": {"energy_in_the_laboratory_eV": 3204, "eV_Å²": {"r²SCAN": 29.6, "ZBL": 30.1}}, "Co on He": {"energy_in_the_laboratory_eV": 47171, "eV_Å²": {"r²SCAN": 437.0, "ZBL": 443.0}}}}]}, "electronic_states": {"about": "In r²SCAN. The screening is the energy as a share of the bare nuclei's repulsion. The spin is the excess of electrons with one spin over those with the other, or 2S. Where S² is well over S(S + 1), the determinant mixes several spin states, and its spin needn't be the true ground state's. Other methods' spins are given where their lowest configuration's differs. A dipole is positive if the second atom's end is. The next configuration's energy is over the lowest's, and is given only where one that was run lies within 1 eV. It has to differ in its numbers of σ, π, δ or φ electrons, or of doubly filled orbitals.", "values": [{"distance_Å": 0.05, "screening": 0.689, "electrons": "13 σ, 12 π, 4 δ", "spin": 1, "S²": 0.75, "highest_filled_level_eV": -4.58, "dipole_D": 0.66, "starts_tried": 12}, {"distance_Å": 0.07, "screening": 0.609, "electrons": "13 σ, 12 π, 4 δ", "spin": 1, "S²": 0.75, "highest_filled_level_eV": -4.15, "dipole_D": 0.8, "starts_tried": 13}, {"distance_Å": 0.1, "screening": 0.512, "electrons": "13 σ, 12 π, 4 δ", "spin": 1, "S²": 0.75, "highest_filled_level_eV": -3.52, "dipole_D": 0.83, "next_configuration_eV": 0.69, "starts_tried": 13}, {"distance_Å": 0.125, "screening": 0.45, "electrons": "13 σ, 12 π, 4 δ", "spin": 1, "S²": 0.75, "highest_filled_level_eV": -3.1, "dipole_D": 0.83, "next_configuration_eV": 0.2, "starts_tried": 14}, {"distance_Å": 0.15, "screening": 0.399, "electrons": "14 σ, 12 π, 3 δ", "spin": 1, "S²": 0.75, "highest_filled_level_eV": -5.41, "dipole_D": 1.15, "next_configuration_eV": 0.2, "starts_tried": 14}, {"distance_Å": 0.2, "screening": 0.313, "electrons": "14 σ, 12 π, 3 δ", "spin": 1, "S²": 0.75, "highest_filled_level_eV": -5.41, "dipole_D": 1.23, "next_configuration_eV": 0.7, "starts_tried": 15}, {"distance_Å": 0.25, "screening": 0.244, "electrons": "14 σ, 12 π, 3 δ", "spin": 1, "S²": 0.75, "highest_filled_level_eV": -5.44, "dipole_D": 1.32, "next_configuration_eV": 1.0, "starts_tried": 15}, {"distance_Å": 0.3, "screening": 0.19, "electrons": "14 σ, 12 π, 3 δ", "spin": 1, "S²": 0.75, "highest_filled_level_eV": -5.51, "dipole_D": 1.46, "starts_tried": 8}, {"distance_Å": 0.35, "screening": 0.148, "electrons": "14 σ, 12 π, 3 δ", "spin": 1, "S²": 0.75, "highest_filled_level_eV": -5.62, "dipole_D": 1.63, "starts_tried": 7}, {"distance_Å": 0.4, "screening": 0.117, "electrons": "14 σ, 12 π, 3 δ", "spin": 1, "S²": 0.75, "highest_filled_level_eV": -5.76, "dipole_D": 1.8, "starts_tried": 7}, {"distance_Å": 0.45, "screening": 0.0941, "electrons": "14 σ, 12 π, 3 δ", "spin": 1, "S²": 0.75, "highest_filled_level_eV": -5.88, "dipole_D": 1.95, "starts_tried": 7}, {"distance_Å": 0.5, "screening": 0.0765, "electrons": "14 σ, 12 π, 3 δ", "spin": 1, "S²": 0.75, "highest_filled_level_eV": -5.74, "dipole_D": 2.06, "starts_tried": 7}, {"distance_Å": 0.6, "screening": 0.052, "electrons": "14 σ, 12 π, 3 δ", "spin": 1, "S²": 0.75, "highest_filled_level_eV": -5.47, "dipole_D": 2.12, "starts_tried": 7}, {"distance_Å": 0.7, "screening": 0.0357, "electrons": "14 σ, 12 π, 3 δ", "spin": 1, "S²": 0.75, "highest_filled_level_eV": -5.28, "dipole_D": 1.99, "starts_tried": 10}, {"distance_Å": 0.8, "screening": 0.0242, "electrons": "14 σ, 12 π, 3 δ", "spin": 1, "S²": 0.76, "highest_filled_level_eV": -5.11, "dipole_D": 1.72, "starts_tried": 12}, {"distance_Å": 0.9, "screening": 0.0161, "electrons": "14 σ, 12 π, 3 δ", "spin": 1, "S²": 0.77, "highest_filled_level_eV": -4.89, "dipole_D": 1.36, "starts_tried": 14}, {"distance_Å": 1.0, "screening": 0.0106, "electrons": "14 σ, 12 π, 3 δ", "spin": 1, "S²": 0.83, "highest_filled_level_eV": -4.61, "dipole_D": 0.87, "starts_tried": 14}, {"distance_Å": 1.1, "screening": 0.00696, "electrons": "14 σ, 12 π, 3 δ", "spin": 1, "S²": 0.99, "highest_filled_level_eV": -4.42, "dipole_D": 0.16, "next_configuration_eV": 0.77, "starts_tried": 15}, {"distance_Å": 1.2, "screening": 0.00467, "electrons": "14 σ, 12 π, 3 δ", "spin": 1, "S²": 1.21, "highest_filled_level_eV": -4.29, "dipole_D": -0.56, "spin_in_other_methods": {"Hartree–Fock": 3}, "next_configuration_eV": 0.4, "starts_tried": 15}, {"distance_Å": 1.3, "screening": 0.00326, "electrons": "14 σ, 12 π, 3 δ", "spin": 1, "S²": 1.38, "highest_filled_level_eV": -4.22, "dipole_D": -1.06, "spin_in_other_methods": {"Hartree–Fock": 3, "MP2": 3}, "next_configuration_eV": 0.14, "starts_tried": 17}, {"distance_Å": 1.4, "screening": 0.00237, "electrons": "14 σ, 12 π, 3 δ", "spin": 3, "S²": 3.76, "highest_filled_level_eV": -3.99, "dipole_D": -2.26, "spin_in_other_methods": {"LDA": 1, "ωB97M-V": 1, "CCSD(T)": 1}, "next_configuration_eV": 0.03, "starts_tried": 25}, {"distance_Å": 1.5, "screening": 0.00167, "electrons": "14 σ, 12 π, 3 δ", "spin": 3, "S²": 3.76, "highest_filled_level_eV": -3.86, "dipole_D": -2.11, "next_configuration_eV": 0.12, "starts_tried": 26}, {"distance_Å": 1.6, "screening": 0.00125, "electrons": "14 σ, 12 π, 3 δ", "spin": 3, "S²": 3.76, "highest_filled_level_eV": -3.72, "dipole_D": -1.94, "next_configuration_eV": 0.08, "starts_tried": 23}, {"distance_Å": 1.8, "screening": 0.00082, "electrons": "14 σ, 12 π, 3 δ", "spin": 3, "S²": 3.75, "highest_filled_level_eV": -3.55, "dipole_D": -1.61, "next_configuration_eV": 0.02, "starts_tried": 24}, {"distance_Å": 2.0, "screening": 0.000611, "electrons": "15 σ, 11 π, 3 δ", "spin": 3, "S²": 3.76, "highest_filled_level_eV": -4.08, "dipole_D": -1.4, "next_configuration_eV": 0.01, "starts_tried": 25}, {"distance_Å": 2.2, "screening": 0.000444, "electrons": "15 σ, 11 π, 3 δ", "spin": 3, "S²": 3.75, "highest_filled_level_eV": -4.06, "dipole_D": -1.07, "next_configuration_eV": 0.03, "starts_tried": 22}, {"distance_Å": 2.4, "screening": 0.000319, "electrons": "15 σ, 11 π, 3 δ", "spin": 3, "S²": 3.75, "highest_filled_level_eV": -4.09, "dipole_D": -0.8, "next_configuration_eV": 0.04, "starts_tried": 23}, {"distance_Å": 2.6, "screening": 0.000222, "electrons": "15 σ, 11 π, 3 δ", "spin": 3, "S²": 3.75, "highest_filled_level_eV": -4.11, "dipole_D": -0.58, "next_configuration_eV": 0.05, "starts_tried": 22}, {"distance_Å": 2.8, "screening": 0.000148, "electrons": "15 σ, 11 π, 3 δ", "spin": 3, "S²": 3.75, "highest_filled_level_eV": -4.14, "dipole_D": -0.41, "next_configuration_eV": 0.05, "starts_tried": 23}]}, "convergence_with_the_basis": [{"distance_Å": 0.125, "r²SCAN_eV": {"double_zeta": 2805.7, "triple_zeta": 2802.0, "quadruple_zeta": 2801.5}, "triple_over_quadruple_in_%": 0.0}, {"distance_Å": 0.35, "r²SCAN_eV": {"double_zeta": 332.1, "triple_zeta": 329.3, "quadruple_zeta": 328.6}, "triple_over_quadruple_in_%": 0.2}, {"distance_Å": 0.8, "r²SCAN_eV": {"double_zeta": 23.89, "triple_zeta": 23.5, "quadruple_zeta": 23.48}, "triple_over_quadruple_in_%": 0.1}, {"distance_Å": 1.2, "r²SCAN_eV": {"double_zeta": 3.068, "triple_zeta": 3.025, "quadruple_zeta": 3.037}, "triple_over_quadruple_in_%": -0.4}], "against_VASP": {"about": "How close VASP's PAW files can come. These are other runs than those above: r²SCAN without spin and with Fermi smearing of 0.3 eV, for the pair and its atoms, so that both codes treat spin and occupations alike. The values are free energies. VASP had its PBE-made files, a cubic box of 11 Å and the stated cutoff. Its error is against PySCF with all electrons, and includes those of its frozen cores, its overlapping spheres, its cutoff and its box, and that of PySCF's basis. The box's reached 3.5% in tests with Cs, at 3 eV. VASP's error is given as a percentage only where the all-electron repulsion is over 3 eV. A null is a run that didn't converge or finish, as VASP's may not where its spheres overlap far.", "values": [{"distance_Å": 0.45, "all_electrons_eV": 161.4, "VASP_eV": {"He and Co at 400 eV": 150.9, "He and Co_pv at 400 eV": 255.7, "He_GW and Co_sv_GW at 900 eV": 240.0}, "error_in_%": {"He and Co at 400 eV": -6.5, "He and Co_pv at 400 eV": 58.5, "He_GW and Co_sv_GW at 900 eV": 48.7}}, {"distance_Å": 0.5, "all_electrons_eV": 117.8, "VASP_eV": {"He and Co at 400 eV": 116.9, "He and Co_pv at 400 eV": 189.8, "He_GW and Co_sv_GW at 900 eV": 172.3}, "error_in_%": {"He and Co at 400 eV": -0.8, "He and Co_pv at 400 eV": 61.1, "He_GW and Co_sv_GW at 900 eV": 46.3}}, {"distance_Å": 0.6, "all_electrons_eV": 66.29, "VASP_eV": {"He and Co at 400 eV": 70.29, "He and Co_pv at 400 eV": 103.9, "He_GW and Co_sv_GW at 900 eV": 90.19}, "error_in_%": {"He and Co at 400 eV": 6.0, "He and Co_pv at 400 eV": 56.7, "He_GW and Co_sv_GW at 900 eV": 36.1}}, {"distance_Å": 0.7, "all_electrons_eV": 38.55, "VASP_eV": {"He and Co at 400 eV": 41.19, "He and Co_pv at 400 eV": 55.38, "He_GW and Co_sv_GW at 900 eV": 47.85}, "error_in_%": {"He and Co at 400 eV": 6.8, "He and Co_pv at 400 eV": 43.7, "He_GW and Co_sv_GW at 900 eV": 24.1}}, {"distance_Å": 0.8, "all_electrons_eV": 22.4, "VASP_eV": {"He and Co at 400 eV": 23.46, "He and Co_pv at 400 eV": 28.66, "He_GW and Co_sv_GW at 900 eV": 25.47}, "error_in_%": {"He and Co at 400 eV": 4.8, "He and Co_pv at 400 eV": 28.0, "He_GW and Co_sv_GW at 900 eV": 13.7}}, {"distance_Å": 0.9, "all_electrons_eV": 12.78, "VASP_eV": {"He and Co at 400 eV": 13.09, "He and Co_pv at 400 eV": 14.6, "He_GW and Co_sv_GW at 900 eV": 13.6}, "error_in_%": {"He and Co at 400 eV": 2.4, "He and Co_pv at 400 eV": 14.2, "He_GW and Co_sv_GW at 900 eV": 6.4}}, {"distance_Å": 1.0, "all_electrons_eV": 7.128, "VASP_eV": {"He and Co at 400 eV": 7.218, "He and Co_pv at 400 eV": 7.538, "He_GW and Co_sv_GW at 900 eV": 7.31}, "error_in_%": {"He and Co at 400 eV": 1.3, "He and Co_pv at 400 eV": 5.7, "He_GW and Co_sv_GW at 900 eV": 2.6}}, {"distance_Å": 1.1, "all_electrons_eV": 3.884, "VASP_eV": {"He and Co at 400 eV": 3.953, "He and Co_pv at 400 eV": 4.036, "He_GW and Co_sv_GW at 900 eV": 3.944}, "error_in_%": {"He and Co at 400 eV": 1.8, "He and Co_pv at 400 eV": 3.9, "He_GW and Co_sv_GW at 900 eV": 1.6}}, {"distance_Å": 1.2, "all_electrons_eV": 2.083, "VASP_eV": {"He and Co at 400 eV": 2.158, "He and Co_pv at 400 eV": 2.228, "He_GW and Co_sv_GW at 900 eV": 2.129}}, {"distance_Å": 1.3, "all_electrons_eV": 1.127, "VASP_eV": {"He and Co at 400 eV": 1.187, "He and Co_pv at 400 eV": 1.255, "He_GW and Co_sv_GW at 900 eV": 1.161}}, {"distance_Å": 1.4, "all_electrons_eV": 0.646, "VASP_eV": {"He and Co at 400 eV": 0.687, "He and Co_pv at 400 eV": 0.72, "He_GW and Co_sv_GW at 900 eV": 0.669}}, {"distance_Å": 1.5, "all_electrons_eV": 0.422, "VASP_eV": {"He and Co at 400 eV": 0.452, "He and Co_pv at 400 eV": 0.461, "He_GW and Co_sv_GW at 900 eV": 0.436}}, {"distance_Å": 1.6, "all_electrons_eV": 0.326, "VASP_eV": {"He and Co at 400 eV": 0.35, "He and Co_pv at 400 eV": 0.347, "He_GW and Co_sv_GW at 900 eV": 0.339}}]}, "notes_on_the_results": {"doubts": ["At 1.8 Å a coupled-cluster amplitude is over 0.25, so one determinant describes the pair poorly, and MP2 and CCSD(T) are less sure there."]}, "run_times": ["a free atom's levels in PySCF, in r²SCAN and then Hartree–Fock, to choose its frozen core, 2 runs (1 atoms): 2 to 7 s each on 16 vCPUs (AMD EPYC).", "all-electron runs of a free atom in PySCF: a search of its configurations in r²SCAN, and then LDA, PBE0, ωB97M-V, Hartree–Fock, MP2 and CCSD(T), 2 runs (1 atoms): 6 to 323 s each on 16 vCPUs (AMD EPYC).", "all-electron runs of the pair at each distance in PySCF: a search of its configurations in r²SCAN, and then LDA, PBE0, ωB97M-V, Hartree–Fock, MP2 and CCSD(T) (2 atoms): 2,613 s on 16 vCPUs (AMD EPYC).", "a search of the pair's configurations, in all-electron Hartree–Fock in PySCF (2 atoms): 255 s on 16 vCPUs (AMD EPYC).", "all-electron runs of a free atom in PySCF, from each high-spin filling of its s and d orbitals: r²SCAN, LDA, PBE0, ωB97M-V, Hartree–Fock, MP2 and CCSD(T) (1 atoms): 231 s on 16 vCPUs (AMD EPYC).", "all-electron r²SCAN single points without spin in PySCF, of the pair and its atoms (2 atoms): 34 s on 16 vCPUs (AMD EPYC)."]}